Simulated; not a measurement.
{"formula": "Yb2Ni12P7", "space_group": "P-6", "property": "sound speeds, the Debye temperature, and rough estimates of the thermal conductivity", "method": {"name": "Christoffel's equation for sound, starting from the crystal as relaxed in PBE", "program": "dft", "run_in": "PBE", "by_quantity": ["Debye temperature, longitudinal speed of sound, transverse speed of sound: PBE, from the elastic constants"], "in_general": "The elastic constants, from strained cells in the ground state's own method, give the speeds and the Debye temperature. Cahill's model gives the conductivity of a glass, and Slack's formula a rough one for the crystal, with no scattering calculated and the anharmonicity guessed from Poisson's ratio. In our test on 51 measured crystals, with r²SCAN's elastic constants, Slack's was typically off by a factor of 2.6, either way. The ground state's own program gives the stresses. Our own scripts fit the elastic constants to them, and apply the published formulas."}, "values": {"longitudinal_sound_speed_of_a_polycrystal_in_km/s": 5.55, "shear_sound_speed_of_a_polycrystal_in_km/s": 2.8, "Debye_mean_of_the_sound_speeds_in_km/s": 3.13, "highest_sound_speed_in_any_direction_in_km/s": 5.77, "lowest_sound_speed_in_any_direction_in_km/s": 2.63, "acoustic_impedance_of_a_polycrystal_in_MRayl": 44.9, "Debye_temperature_from_the_elastic_constants_in_K": 403, "least_lattice_thermal_conductivity_at_300_K_by_Cahill's_model_in_W/(m_K)": 1.01, "lattice_thermal_conductivity_at_300_K_by_Slack's_formula_in_W/(m_K)": null}, "structure": {"cell": {"a": 9.064, "c": 3.659}, "sites": [["Yb", "1a", 0, 0, 0], ["Yb", "1d", "1/3", "2/3", 0.5], ["Ni", "3j", 0.0985, 0.3919, 0], ["Ni", "3j", 0.3922, 0.2137, 0], ["Ni", "3k", 0.0486, 0.7633, 0.5], ["Ni", "3k", 0.5435, 0.1187, 0.5], ["P", "1e", "2/3", "1/3", 0], ["P", "3j", 0.0772, 0.6283, 0], ["P", "3k", 0.2599, 0.0396, 0.5]], "relaxed_in": "PBE", "starting_structure": "a calculated one from the Materials Project"}, "notes_on_the_results": {"notes": ["Sound, from the elastic constants by the DFT code's PBE: in a polycrystal 5.55 km/s lengthwise and 2.80 in shear, from a bulk modulus of 165 GPa, a shear modulus of 63.3 GPa and a density of 8.08 g/cm³. Its acoustic impedance is 44.9 MRayl.", "The three waves' speeds in km/s are 5.77, 2.96 and 2.63 along a; 5.33, 2.63 and 2.63 along c. Over all directions they range from 2.63 to 5.77.", "Debye temperature: 403 K, from a mean speed of 3.13 km/s, which is over the single crystal's directions and weights the slowest waves most.", "Cahill's model gives 1.01 W/(m K) at 300 K for the conductivity that its lattice would have as a glass, which is roughly the least that it could have.", "In PBE it is a metal, whose electrons carry and scatter heat, so Slack's estimate is left out."]}, "run_times": {"this_calculation": ["PBE relaxation in a fixed cell for the elastic constants, 4 runs (21 atoms, 1,216 k-points): from 7.3 min (5 steps) to 60 min (4 steps) on 16 vCPUs, summing to 1.9 h."]}}